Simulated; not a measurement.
{"formula": "La2C3", "space_group": "I-43d", "property": "electric field gradients and quadrupole couplings", "method": {"name": "r²SCAN", "program": "dft", "known_error": "In our tests on 74 crystals, 83 quadrupole couplings of various elements lay typically 10% from the measured ones, and within 25% four times in five, though small ones can be far off."}, "notes": ["The gradients are for atoms at rest. Vzz is the tensor's principal value of largest size. A coupling is the size of eQVzz/h, for the isotope's tabulated quadrupole moment Q (Stone, IAEA, INDC(NDS)-0833, 2021)."], "caution": "Some of these results are doubtful; see the notes after them.", "structure": {"cell": {"a": 8.835}, "sites": [["La", "16c", 0.0521, 0.0521, 0.0521], ["C", "24d", 0.3004, 0, 0.25]], "relaxed_in": "r²SCAN", "starting_structure": "a measured one from the Crystallography Open Database"}, "values": {"sites": {"La": {"Vzz_1e21_V_per_m2": -8.88, "asymmetry": 0.0, "Vzz_axis": "along ⟨111⟩", "isotope": "139La", "quadrupole_coupling_size_MHz": 44.2, "highest_NQR_line_MHz": 9.48}, "C": {"Vzz_1e21_V_per_m2": -4.67, "asymmetry": 0.14}}}, "ground_state": {"method": "r²SCAN", "program": "dft", "energy_above_hull_meV_per_atom": 14, "magnetic_order": "none"}, "notes_on_the_results": {"notes": ["Among the atoms of La, Vzz lies along 4 different directions.", "At C, a coarser mesh of k-points may change the gradient by up to a quarter, or by 0.04 × 10²¹ V/m² where it is small."]}, "run_times": {"this_property": ["r²SCAN single point with electric field gradients (20 atoms, 500 k-points): 9 s on 16 vCPUs (AMD EPYC).", "r²SCAN single point with electric field gradients (20 atoms, 7×7×7 k-mesh): 20 s on 4 vCPUs (AMD EPYC).", "Together these used 3.7 vCPU-minutes."]}}